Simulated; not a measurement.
{"formula": "Ra2CuHgO4", "space_group": "P4/mmm", "property": "relaxed structure and formation energy", "method": {"name": "r²SCAN+U (U = 3 eV on Cu)", "program": "dft", "known_error": "On oxides, oxysalts and halides of mono- and divalent Cu in our tests, each left out of the fit of its elements' energies, it missed measured formation enthalpies by 0.02 eV per atom on average."}, "notes": ["One compound that might be among its lowest competing phases, Ra₈Cu₄Hg₄O₁₇ (structure by analogy, space group C2/m, with 33 atoms in its primitive cell), went uncalculated, so the energy above the hull may be too low.", "A learned potential took the relaxation's first steps, and DFT finished it. No distortion of lower symmetry was looked for, except any that an order of spins or orbitals brings, so the crystal may be unstable against one.", "The values with spin–orbit coupling rest on a further run, with no atom moved and the spins started along c. All the others leave it out.", "The hull is built from a list of measured and predicted phases of these elements, in the same method. Most of those were relaxed by a learned potential and then loosely by DFT, which in a few left the potential's cell as it was.", "The energies of the metals with a U, and of O₂, F₂ and Cl₂, each have a shift that is fitted to measured formation enthalpies.", "A label such as O1 counts that element's sites, in the structure's order.", "The formation energy is relative to bcc Ra, Cu's fitted energy, solid Hg and O₂'s fitted energy.", "Our list of phases has no other structure of this formula, so none was compared.", "Nearly all the compounds of Ra from which the hull is built are copies of like elements' compounds, so a missing competing phase is likelier than usual.", "Radium has no stable isotope, so this crystal is radioactive.", "Its gap is called direct or indirect in the zone of the magnetic cell, which is twice as large as the crystal's primitive cell and folds its bands.", "In our tests on ten oxides and oxychlorides of divalent Cu, the gap in r²SCAN with a U missed measured ones by 0.4 eV on average, and was from 1.0 too narrow to 0.4 too wide.", "r²SCAN+U can choose the wrong magnetic order, or give one to a crystal that really has none."], "caution": "Some of these results are doubtful; see the notes after them.", "structure": {"cell": {"a": 3.961, "c": 9.827}, "sites": [["Ra", "2g", 0, 0, 0.1998], ["Cu", "1c", 0.5, 0.5, 0], ["Hg", "1d", 0.5, 0.5, 0.5], ["O", "2f", 0, 0.5, 0], ["O", "2h", 0.5, 0.5, 0.2993]], "relaxed_in": "r²SCAN+U (U = 3 eV on Cu)", "before_relaxation": {"source": "a guess, made by putting other elements into another crystal's structure, with its cell estimated from like compounds, by learned potentials and a fit to DFT's volumes", "space_group": "P4/mmm", "cell": {"a": 4.006, "c": 9.594}, "sites": [["Ra", "2g", 0, 0, 0.2004], ["Cu", "1c", 0.5, 0.5, 0], ["Hg", "1d", 0.5, 0.5, 0.5], ["O", "2f", 0, 0.5, 0], ["O", "2h", 0.5, 0.5, 0.2912]]}}, "values": {"formation_energy_eV_per_atom": -1.79, "energy_above_hull_meV_per_atom": 0, "band_gap_eV": 0.83, "gap_is_direct": false, "least_direct_gap_eV": 1.71, "density_g_per_cm3": 8.4, "volume_Å3_per_atom": 19.27, "magnetic_order": "antiferromagnetic", "kind_of_order_is_decided_in_this_method": true, "net_moment_μB_per_formula_unit": 0.0, "formation_energy_with_spin_orbit_eV_per_atom": -1.798, "band_gap_with_spin_orbit_eV": 0.84, "dimensions_of_bonding": 3, "is_polar": false, "nearest_neighbours_Å": {"Hg–O": 1.97, "Cu–O": 1.98, "Ra–O": 2.79}, "neighbours": {"Ra": "8 O (4 at 2.79 and 4 at 2.97 Å)", "Cu": "4 O at 1.98 Å [CuO₄ square]", "Hg": "2 O at 1.97 Å (180° apart)", "O1": "2 Cu at 1.98 Å (180° apart) and 4 Ra at 2.79 Å", "O2": "1 Hg at 1.97 Å and 4 Ra at 2.97 Å"}, "shortest_distances_of_other_pairs_Å": {"Ra–Cu": 3.42, "Ra–Ra": 3.93, "Cu–Cu": 3.96, "Hg–Hg": 3.96}, "lowest_mixture_of_other_formulas": [{"formula": "RaCuO2", "space_group": "Cmcm", "share_of_atoms": 0.5, "formation_energy_eV_per_atom": -1.799, "structure_is_by_analogy": true}, {"formula": "RaHgO2", "space_group": "R-3m", "share_of_atoms": 0.5, "formation_energy_eV_per_atom": -1.754, "structure_is_by_analogy": true}], "energy_above_that_mixture_meV_per_atom": -13}, "notes_on_the_results": {"notes": ["Through its 8 O, Ra shares faces with 5 Ra, edges with 4 Cu, and corners with 8 Ra. Through its 4 O, Cu shares edges with 8 Ra, and corners with 4 Cu (Cu–O–Cu 180°). That count leaves out Hg.", "The relaxed crystal is itself among the listed phases, one built by analogy with a form of Ba₂CuHgO₄.", "Occupations of the d shells' natural orbitals, out of 1 for each spin, with U = 3 eV on Cu: Cu, majority 1.00 × 3, 0.98, 0.97 and minority 1.00 × 3, 0.97, 0.46.", "The electrons with a U may settle in several states, and this is the lowest that a search found in this cell."]}, "run_times": {"relaxation_and_ground_state": ["The learned potential PET-MAD, first guess at the structure, which DFT may not use (8 atoms): 10 s on 4 vCPUs (Intel Xeon).", "r²SCAN+U single point, 14 runs: from 19 s (8 atoms, 196 k-points, light settings) to 4.2 min (8 atoms, 196 k-points, spin-polarised, light settings) on 4 vCPUs (Intel Xeon), summing to 18 min.", "r²SCAN+U single point, 2 runs (16 atoms, spin-polarised, light settings): 20 s (108 k-points) and 39 s (128 k-points) on 16 vCPUs (Intel Xeon).", "r²SCAN+U search for the lowest filling of the orbitals, 2 runs (spin-polarised, light settings): 18 s (16 atoms, 8 k-points) and 28 s (8 atoms, 16 k-points) on 4 vCPUs (Intel Xeon).", "r²SCAN+U relaxation, 2 runs (spin-polarised): 51 s (8 atoms, 256 k-points, 7 steps) and 79 s (16 atoms, 128 k-points, 5 steps) on 16 vCPUs (Intel Xeon).", "r²SCAN+U single point with band energies, 2 runs (16 atoms, 128 k-points, spin-polarised): 28 s (bands at 26 k-points) and 52 s (bands at 63 k-points) on 16 vCPUs (Intel Xeon).", "r²SCAN+U single point with band energies (16 atoms, 75 k-points, bands at 10 k-points, spin-polarised): 54 s on 4 vCPUs (Intel Xeon).", "r²SCAN+U+SOC single point with band energies (16 atoms, 75 k-points, bands at 10 k-points): 6.7 min on 16 vCPUs (Intel Xeon).", "Together these used 4.3 vCPU-hours."]}}